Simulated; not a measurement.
{"formula": "SrNi(SeO4)2", "space_group": "R-3", "property": "surface energy and band edges", "of": {"face": "(1 1 -2 12)", "termination": "O (out of SrNiSe2O6), with O at 0.18 Å, SrNiSe2O5 (out of SrNiSe2O6) at 1.41 Å and O at 1.64 Å beneath it as cut"}, "method": {"name": "r²SCAN+U (U = 2.4 eV on Ni) on a slab, with HSE06 for the band edges that are marked so", "program": "dft", "known_error": "Magnets with a gap are untested, and on ten faces of other crystals ionisation energies were on average 0.8 eV too low in r²SCAN and 0.4 eV off in HSE06, and up to 1.7 and 1.1 too low. No slab in those tests had a U."}, "notes": ["The slab was started in the crystal's magnetic order, and no other was tried at the face.", "The band edges are the crystal's own, and leave out the face's states in the gap.", "The moments are sizes, for each element's outermost atoms, however deep those lie. Each is within a sphere whose radius is about 0.4 of its atom's shortest bond, so a change in that bond at the face changes the value by that alone.", "The cut isn't flat, but goes round some atoms.", "The cut breaks 11.5 Sr–O (2.86 to 2.92 Å) and 5.8 Ni–O (2.07 Å) bonds per nm², for the two new faces together.", "With a U, the d or f electrons at a face may have several states, and no other was sought.", "The slab is bare and stoichiometric. A learned potential (PET-OMat) chose its cut and starting positions, from which r²SCAN+U relaxed it, with its middle held. A reconstruction may have been missed.", "The remaining notes are on the crystal's structure and ground state.", "In our tests on oxides of divalent Mn or Ni, the gap in r²SCAN with a U was mostly too narrow, by up to 1.8 eV.", "r²SCAN+U can choose the wrong magnetic order, or give one to a crystal that really has none."], "caution": "Some of these results are doubtful; see the notes after them.", "values": {"surface_energy_J_per_m2": 0.49, "ionisation_energy_eV": 8.23, "electron_affinity_eV": 4.37, "ionisation_energy_hse06_eV": 9.02, "electron_affinity_hse06_eV": 3.96, "gap_at_face_eV": 3.43, "filled_surface_states_above_valence_top_eV": 0.42, "tensile_surface_stress_averaged_over_directions_N_per_m": 0.4, "outer_atoms_move_out_from_slab_middle_A": {"O": -0.05}, "moment_within_spheres_of_topmost_atoms_μB": {"Ni": 1.68}, "their_moment_within_spheres_in_the_crystal_μB": {"Ni": 1.73}}, "structure": {"cell": {"a": 4.925, "c": 21.7}, "sites": [["Sr", "3a", 0, 0, 0], ["Ni", "3b", 0, 0, 0.5], ["Se", "6c", 0, 0, 0.244], ["O", "6c", 0, 0, 0.32], ["O", "18f", 0.0028, 0.3239, 0.2234]], "relaxed_in": "r²SCAN+U (U = 2.4 eV on Ni)", "starting_structure": "a calculated one from the Alexandria database", "slab": {"atoms": 132, "thickness_A": 16.0, "surface_cell": {"a": 8.53, "b": 12.55, "gamma": 76.9}}}, "ground_state": {"method": "r²SCAN+U", "program": "dft", "energy_above_hull_meV_per_atom": 48, "magnetic_order": "ferromagnetic", "kind_of_order_is_decided_in_this_method": false}, "notes_on_the_results": {"notes": ["The surface stress isn't converged with thickness: a thinner slab gives 0.6 N/m.", "The remaining notes are on the crystal's structure and ground state.", "The magnetic order is undecided, since the lowest states are too close to rank with confidence.", "The gap depends on the order: in r²SCAN+U and on the same k-points, another state, with opposed spins and no net moment, has a gap that is 0.06 eV wider."]}, "run_times": {"this_property": ["The learned potential PET-OMat, first guess at the structure, which DFT may not use (12 atoms): 7 s on 4 vCPUs (AMD EPYC).", "The learned potential PET-OMat, screening and relaxations of candidate slabs, 3 runs (at most 96 atoms): from 2.1 min (1 face) to 9.1 min (15 faces) on 16 vCPUs (AMD EPYC), summing to 14 min.", "r²SCAN+U relaxation in a fixed cell, 7 runs (spin-polarised, cell with vacuum): from 51 s (48 atoms, 8 k-points, 5 steps) to 3.9 min (132 atoms, 4 k-points, 8 steps) on 16 vCPUs (AMD EPYC), summing to 12 min.", "r²SCAN+U single point, 12 runs (spin-polarised): from 12 s (24 atoms, 60 k-points) to 3.3 min (132 atoms, 6 k-points, cell with vacuum) on 16 vCPUs (AMD EPYC), summing to 12 min.", "r²SCAN+U single point (12 atoms, 120 k-points, spin-polarised): 22 s on 4 vCPUs (AMD EPYC).", "r²SCAN+U single point with band energies, 3 runs (spin-polarised, cell with vacuum): from 2.6 min (72 atoms, 15 k-points, bands at 29 k-points) to 11 min (132 atoms, 6 k-points, bands at 17 k-points) on 16 vCPUs (AMD EPYC), summing to 16 min.", "r²SCAN+U single point with band energies, 2 runs (12 atoms, bands at 1 k-point, spin-polarised): 9 s (32 k-points) and 10 s (49 k-points) on 4 vCPUs (AMD EPYC).", "HSE06 single point, 4 runs (spin-polarised): from 16 s (12 atoms, 32 k-points) to 5.4 min (84 atoms, 2 k-points, cell with vacuum) on 16 vCPUs (AMD EPYC), summing to 12 min.", "Together these used 18 vCPU-hours.", "These runs were for 4 cuts of its faces together."]}}